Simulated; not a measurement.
{"formula": "Pa2Se5", "space_group": "C2/c", "property": "orbital make-up of the electronic states", "method": {"name": "r²SCAN+rVV10, with Löwdin's projections of the states", "program": "our DFT code", "known_error": "In our tests on 61 crystals, our DFT code and VASP agreed within 0.05 eV on a centre and 1 point on a share nine times in ten, but another choice of orbitals often changes a share by 10 to 60% of itself, and typically moves a centre by 0.1 eV, or by 0.3 for an early metal's d and 0.7 for a metal's p."}, "notes": ["Our DFT code projects the states on free atoms' orbitals, made orthogonal by Löwdin's method, and our own script averages over energy, so counts and shares are approximate.", "A shell's centre is the mean energy of the middle 80% of its filled states, over all its element's atoms, and its marks are the means around their 10% and 90% points. Its count includes its share of the bonds, so a formally empty shell has one too.", "Energies are from the valence-band top, and states are counted down to −12 eV, or −17 for Pa 6d and Se 4p. A shell may have gaps between its marks, so its centre is a mean and needn't be a level. Weight in a distant band can pull a mark far out, and the centre too.", "In reality the 5f states of Pa are much changed by spin–orbit coupling and by correlation, which are left out, so their figures are only a rough guide.", "The shares of the highest filled and the lowest empty state are means over any states that are degenerate with them. Those within 0.3 eV can differ, since a flatter band nearby can outweigh that state.", "The rest of the states lies in shells that aren't named, such as most elements' outer s, or in no orbital, as between the atoms. Most metals' empty p shells aren't projected on, so their neighbours' counts and shares take in part of that weight.", "The d shell of Pa is wide enough to take in part of the neighbours' states, so its weight in the filled states can be too high.", "These states are calculated without spin–orbit coupling, which would split Se 4p, and could mix or swap the make-up of the band edges.", "The remaining notes are on the crystal's structure and ground state.", "Few compounds of Pa have been made, so a missing competing phase is likelier than usual.", "With spin–orbit coupling a gap in r²SCAN+rVV10 is usually too narrow, so it needn't be nearer the real one than the gap without."], "caution": "The crystal's structure or ground state is in some doubt; see the notes after the results.", "values": {"filled_shells": {"Pa 6d": {"electrons_per_atom": 2.8, "centre_eV": null, "lower_mark_eV": null, "upper_mark_eV": -2.1}, "Pa 5f": {"electrons_per_atom": 1.7, "centre_eV": -2.15, "lower_mark_eV": -3.8, "upper_mark_eV": -1.0}, "Se 4p": {"electrons_per_atom": 4.2, "centre_eV": -3.12, "lower_mark_eV": -5.0, "upper_mark_eV": -1.3}}, "shares_within_0.3_eV_of_the_valence_band_top_percent": {"Se 4p": 62, "Pa 5f": 33, "Pa 6d": 3, "the rest": 2}, "shares_within_0.3_eV_of_the_conduction_band_bottom_percent": {"Pa 5f": 93, "Pa 6d": 4, "Se 4p": 1, "the rest": 1}, "shares_of_the_highest_filled_state_percent": {"Se 4p": 69, "Pa 5f": 26, "Pa 6d": 3, "the rest": 2}, "shares_of_the_lowest_empty_state_percent": {"Pa 5f": 90, "Pa 6d": 8, "Se 4p": 1, "the rest": 1}}, "structure": {"cell": {"a": 15.024, "b": 6.459, "c": 7.226, "beta": 96.58}, "sites": [["Pa", "8f", 0.1126, 0.2188, 0.0908], ["Se", "4e", 0, 0.9142, 0.25], ["Se", "8f", 0.0882, 0.3838, 0.4301], ["Se", "8f", 0.2198, 0.0857, 0.8164]], "relaxed_in": "r²SCAN+rVV10", "starting_structure": "a calculated one from the Alexandria database"}, "ground_state": {"method": "r²SCAN+rVV10", "program": "our DFT code", "energy_above_hull_meV_per_atom": 0, "magnetic_order": "none"}, "notes_on_the_results": {"notes": ["Part of Pa 6d lies far down, among the s bands, which pull its lower mark down to −13.1 eV, and can pull its centre too, which comes out at −5.16 eV, so neither is given as a value.", "The remaining notes are on the crystal's structure and ground state.", "In r²SCAN+rVV10, a gap as narrow as this crystal's is often half the real one, or less.", "Spin–orbit coupling takes the ground state's density of states at the Fermi level from 0.00 to 0.27 per eV per atom."]}, "run_times": {"this_property": ["Our DFT code, r²SCAN+rVV10 single point with density of states (14 atoms, 100 k-points, 800-point k-mesh for the density of states): 78 s on 16 vCPUs (Intel Xeon)."]}}